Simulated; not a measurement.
{"material": "amorphous Ta₆₈Zr₃₂ oxide", "family": "amorphous high-κ oxides", "design": {"base": "Ta", "second": "Zr", "second_percent": 32, "third": null, "third_percent": 0, "fourth": null, "fourth_percent": 0, "nitrogen": 0}, "nominal_atomic_percent": {"O": 70.06, "Ta": 20.36, "Zr": 9.58}, "method": "One cell of this glass, which learned potentials quenched from the melt and DFT then relaxed. One cell's values scatter about the glass's. Springs kept the hot anions from pairing. So fast a quench leaves more disorder than a real glass has, and the composition may really crystallise or unmix. VASP then calculated the cells in r²SCAN+rVV10 at one k-point, without spin. A cell counts as relaxed if no force is over 0.15 eV/Å. A learned potential proposes how the ions follow a strain or a field, and directions in which it slides are pinned. That can leave one cell's modulus a fifth too high. The moduli are Voigt's averages, an upper bound. Neighbours are counted within 1.32 times the cation's usual distance to its three nearest anions, and their means are over the cations. The mean bond length averages each kind of bond's median. The formation energy is from the elements' crystals and molecules, whose runs had their own cutoff and k-meshes, with no correction. The electrons' responses are plain r²SCAN's. The spectrum is of independent electrons on a finer mesh, with the empty bands raised by HSE06's shift. Tauc's line is fitted where α is 30,000 to 200,000 per cm, and no gap is given where it ends well below the cells' lowest transitions. The index is at 633 nm, from ε∞ in a finite field, with that spectrum's dispersion.", "check_against_measurements": {"summary": "Against measurements on dense films and bulk glasses of oxides and oxynitrides, this method's mean error, and its root-mean-square error in a change, were: density 1% low and 5% (45 cases); Young's modulus 18% low and 21% (29 cases); index 1% high and 3% (34 cases); dielectric constant κ 3% low and 37% (76 cases); Tauc gap 13% low and 23% (31 cases, and 1 with no value). Over amorphous materials of all sorts, they were 1% high and 2% for 50 bond lengths, and 1% high and 13% for 53 coordination numbers. No formation energy or thermal conductivity was compared.", "properties": {"density": {"bar": "met", "least_change_taken_as_resolved": "12%"}, "Young's modulus": {"bar": "missed, with an error in a change of 21% (23% among films), against a bar of 11% and 64% for predicting no change", "least_change_taken_as_resolved": "26%"}, "refractive index": {"bar": "missed, with an error in a change of 4.1% among films, against a bar of 3.5% and 19% for predicting no change", "least_change_taken_as_resolved": "7%"}, "dielectric constant κ": {"bar": "missed, with an error in a change of 37% (45% among films), against a bar of 15% and 90% for predicting no change", "least_change_taken_as_resolved": "57%"}, "Tauc gap": {"bar": "missed, with an error in a change of 23%, against a bar of 9% and 39% for predicting no change", "least_change_taken_as_resolved": "26%"}, "mean bond length": {"bar": "missed, with an error in a change of 2.7% among films, against a bar of 2% and 22% for predicting no change", "least_change_taken_as_resolved": "4%"}, "mean coordination number": {"bar": "missed, with an error in a change of 13% (15% among films), against a bar of 10% and 69% for predicting no change", "least_change_taken_as_resolved": "17%"}}}, "known_limit": "In the comparison with measurements, five of nine films with much La or Zr had a calculated κ of 1.6 to 1.8 times the measured one, though two of LaLuO₃ had a third too little. So a rise in κ that comes from adding either may not be real.", "atoms_in_the_cell": {"O": 70, "Ta": 20, "Zr": 10}, "density_g_per_cm3": 7.178, "youngs_modulus_gpa": 95.584, "mean_coordination": 5.967, "mean_bond_length_angstrom": 2.02, "formation_energy_ev_per_atom": -3.211, "static_dielectric_constant": 19.163, "refractive_index": 2.154, "tauc_gap_ev": 4.802, "bulk_modulus_gpa": 82.692, "shear_modulus_gpa": 36.556, "electronic_dielectric_constant": 4.459, "hse06_gap_between_levels_at_gamma_ev": 4.905, "failures": [], "structure_from_the_learned_potential": {"cubic_cell_side_angstrom": 10.986, "positions_angstrom": {"O": [[3.449, 8.028, 8.734], [3.994, 9.821, 1.454], [8.499, 1.764, 4.274], [3.835, 1.751, 1.522], [5.216, 3.041, 10.332], [8.136, 4.528, 3.586], [7.245, 3.032, 8.068], [6.247, 1.571, 2.639], [8.492, 5.542, 1.241], [4.108, 7.184, 2.829], [2.627, 2.064, 3.779], [6.337, 6.405, 4.468], [9.198, 7.154, 3.517], [1.612, 6.276, 7.955], [0.331, 0.259, 8.576], [8.53, 10.072, 8.572], [7.096, 7.57, 2.269], [10.974, 4.426, 4.289], [0.372, 4.757, 10.023], [8.248, 4.867, 9.94], [2.694, 4.64, 4.016], [5.114, 6.118, 9.271], [8.425, 10.318, 3.992], [10.762, 6.878, 0.407], [5.811, 5.592, 0.669], [10.253, 4.261, 7.596], [10.167, 6.928, 6.148], [3.363, 10.446, 4.674], [2.334, 1.106, 6.31], [2.251, 6.621, 10.65], [3.189, 0.709, 9.741], [8.355, 8.064, 10.905], [5.687, 10.203, 6.635], [0.37, 10.21, 4.977], [5.816, 9.339, 3.585], [3.412, 10.316, 7.625], [8.354, 2.62, 1.318], [9.575, 9.453, 6.407], [9.597, 10.68, 10.638], [9.96, 0.708, 2.221], [7.579, 7.935, 6.082], [7.619, 1.008, 9.792], [9.679, 2.627, 9.8], [7.418, 10.538, 1.397], [5.09, 5.077, 6.881], [4.583, 1.709, 7.542], [1.229, 9.445, 10.818], [5.838, 8.384, 0.174], [1.598, 2.598, 8.657], [10.833, 4.133, 1.403], [3.233, 6.512, 5.826], [0.987, 1.066, 0.4], [1.426, 7.823, 4.591], [2.745, 4.323, 0.866], [1.574, 10.673, 2.453], [1.194, 8.778, 7.526], [0.322, 1.7, 4.743], [1.702, 3.921, 6.458], [10.166, 9.016, 1.901], [7.671, 6.324, 8.111], [5.199, 4.131, 2.898], [6.809, 8.444, 8.839], [7.986, 4.946, 6.189], [5.542, 10.586, 9.445], [5.182, 7.59, 7.042], [9.252, 1.25, 7.153], [3.158, 4.646, 8.781], [1.442, 6.31, 2.502], [4.975, 1.74, 4.882], [10.097, 7.773, 8.773]], "Ta": [[0.29, 8.453, 5.994], [4.662, 2.388, 3.085], [6.423, 6.225, 6.328], [8.439, 4.418, 8.067], [4.922, 9.235, 8.18], [9.309, 7.428, 1.437], [9.468, 0.897, 8.993], [8.645, 8.355, 7.784], [1.439, 3.38, 4.764], [1.774, 0.295, 4.19], [9.324, 3.848, 0.376], [4.342, 0.475, 6.109], [2.704, 6.539, 3.977], [3.651, 6.29, 7.729], [2.065, 0.858, 8.236], [10.924, 10.599, 0.981], [8.098, 0.989, 2.572], [1.257, 5.464, 0.833], [1.114, 4.425, 8.345], [5.187, 8.554, 2.005]], "Zr": [[4.247, 4.71, 10.585], [6.813, 6.68, 10.211], [9.406, 5.503, 4.715], [7.346, 9.958, 10.457], [2.842, 0.321, 0.654], [6.745, 5.441, 2.612], [7.57, 8.537, 4.117], [5.874, 1.783, 9.047], [9.618, 0.51, 5.315], [1.118, 7.926, 9.52]]}}, "structure_relaxed_by_dft": {"cubic_cell_side_angstrom": 10.934, "positions_angstrom": {"O": [[3.395, 7.98, 8.717], [3.973, 9.739, 1.438], [8.399, 1.769, 4.208], [3.831, 1.665, 1.505], [5.14, 3.076, 10.364], [8.159, 4.491, 3.587], [7.014, 3.059, 8.122], [6.287, 1.721, 2.467], [8.527, 5.499, 1.259], [4.123, 7.159, 2.829], [2.653, 2.073, 3.766], [6.342, 6.324, 4.464], [9.208, 7.122, 3.551], [1.561, 6.259, 7.955], [0.26, 0.296, 8.483], [8.511, 9.995, 8.515], [7.114, 7.531, 2.29], [0.051, 4.475, 4.363], [0.252, 4.632, 10.037], [8.2, 4.9, 9.926], [2.723, 4.636, 4.014], [5.087, 6.08, 9.23], [8.402, 10.279, 3.907], [10.761, 6.844, 0.405], [5.804, 5.596, 0.694], [10.227, 4.303, 7.457], [9.989, 6.988, 6.253], [3.315, 10.364, 4.669], [2.318, 1.126, 6.26], [2.286, 6.49, 10.601], [3.272, 0.871, 9.633], [8.348, 8.019, 10.882], [5.687, 10.126, 6.618], [0.365, 10.174, 4.926], [5.822, 9.304, 3.6], [3.41, 10.267, 7.593], [8.441, 2.553, 1.189], [9.475, 9.452, 6.324], [9.521, 10.728, 10.597], [9.977, 0.724, 2.254], [7.495, 7.863, 6.082], [7.492, 0.982, 9.686], [9.442, 2.747, 9.492], [7.331, 10.469, 1.393], [5.011, 5.004, 6.832], [4.573, 1.734, 7.427], [1.308, 9.451, 10.741], [5.836, 8.325, 0.168], [1.522, 2.571, 8.574], [10.806, 4.098, 1.495], [3.193, 6.516, 5.829], [1.018, 1.096, 0.313], [1.348, 7.741, 4.593], [2.728, 4.242, 0.971], [1.592, 10.653, 2.386], [1.178, 8.811, 7.497], [0.325, 1.725, 4.704], [1.789, 3.954, 6.478], [10.185, 8.991, 1.861], [7.659, 6.228, 8.068], [5.149, 4.158, 2.895], [6.804, 8.374, 8.785], [7.922, 4.796, 6.201], [5.455, 10.451, 9.474], [5.155, 7.501, 7.043], [9.087, 1.296, 7.047], [3.112, 4.603, 8.781], [1.446, 6.317, 2.503], [5.047, 1.621, 4.756], [10.077, 7.754, 8.794]], "Ta": [[0.261, 8.453, 5.975], [4.658, 2.39, 3.027], [6.405, 6.11, 6.329], [8.394, 4.257, 8.106], [4.898, 9.14, 8.147], [9.307, 7.393, 1.464], [9.33, 0.89, 8.865], [8.635, 8.249, 7.722], [1.481, 3.378, 4.794], [1.767, 0.314, 4.135], [9.364, 3.886, 0.323], [4.361, 0.447, 6.056], [2.704, 6.529, 3.974], [3.619, 6.217, 7.709], [2.036, 0.838, 8.164], [10.882, 10.605, 0.957], [8.072, 1.001, 2.494], [1.252, 5.392, 0.889], [1.05, 4.401, 8.311], [5.21, 8.523, 2.002]], "Zr": [[4.179, 4.75, 10.599], [6.804, 6.633, 10.151], [9.356, 5.452, 4.787], [7.318, 9.885, 10.398], [2.852, 0.276, 0.562], [6.743, 5.395, 2.612], [7.57, 8.495, 4.145], [5.669, 1.735, 9.09], [9.552, 0.531, 5.234], [1.15, 7.873, 9.491]]}}, "run_times": ["melt and quench on the learned potential PET-MAD-S 1.6 (with VASP's single points, to correct its pressure), 6 runs (97 to 100 atoms): 3,393 to 7,747 s each on 4 vCPUs (AMD EPYC, Intel Xeon).", "r²SCAN+rVV10 relaxation in VASP, 6 runs (97 to 100 atoms): 296 to 1,809 s each on 16 vCPUs (AMD EPYC).", "r²SCAN response to a field in VASP, 4 runs (97 to 100 atoms): 1,213 to 3,192 s each on 16 vCPUs (AMD EPYC, Intel Xeon).", "r²SCAN+rVV10 force constants in VASP, 4 runs (97 to 100 atoms): 425 to 943 s each on 16 vCPUs (AMD EPYC).", "r²SCAN+rVV10 elastic constants in VASP, 6 runs (97 to 100 atoms): 545 to 1,320 s each on 16 vCPUs (AMD EPYC, Intel Xeon).", "HSE06 levels in VASP, 4 runs (97 to 100 atoms): 249 to 404 s each on 16 vCPUs (AMD EPYC, Intel Xeon).", "r²SCAN optical spectrum in VASP, 4 runs (97 to 100 atoms): 920 to 1,114 s each on 16 vCPUs (AMD EPYC, Intel Xeon)."]}